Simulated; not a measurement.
{"fragment": "COOH", "formula": "CHO2", "covered_by": "Me-amd*, 5 in the cell, or 3.1 a nm²", "abbreviations": {"Me-amd": "N,N'-dimethylacetamidinate, C4H9N2"}, "face": "Ru(0001)", "about": "Part of a network of reactions for the thermal atomic layer deposition of Ru on itself. The slab was cut from the crystal at rev-vdW-DF2's lattice (a = 2.711, c = 4.276 Å), and is 6.4 Å thick, with its lowest 50% of atoms held. In rev-vdW-DF2's tests of this slab with Cl, CO and an adatom, a finer k-mesh than the energies' moved an energy of adsorption by up to 0.01 eV (0.5%), a wider cell (where the site was the same) by 0.01 eV (0.6%), and more held layers by 0.07 eV (3.3%), where the percentages are of those energies' mean size.", "method": "Plane-wave PAW DFT in our DFT code. rev-vdW-DF2 made the structures and vibrations, from starts that learned potentials proposed, and r²SCAN+rVV10, optB88-vdW and RPBE are single points on those structures. optB88-vdW is close kin to rev-vdW-DF2, so their agreement shows little. RPBE has no dispersion, so it binds large fragments too weakly, to the slab and to each other. A star marks what is adsorbed. Energies are electronic, with no zero-point energy unless they say so. PET-MAD ran with D3 dispersion. The slab is Ru100, with its lowest 50 atoms held, in a cell of 1.59 nm² by 25 Å, with a dipole correction. Its k-mesh is 2×2 shifted for structures and 3×3 shifted for energies, which are extrapolated from a Gaussian smearing of 0.2 eV. Each energy had a search for lower electronic states. rev-vdW-DF2's also tested for a magnet, and the other methods have spin only where it found one. In a bond or a structure the slab's atoms are marked (s) and the layer's (l), and z is from the slab's highest atom under the layer alone. Atoms count as bonded within 1.22 times the sum of their covalent radii plus 0.1 Å, and hollows of different stacking aren't told apart. Wavenumbers are with the slab held still, so by the reduced mass the stretch of a bond to one of its atoms is too low, by up to about half where that atom is much the lighter. The layer is held still too, so the stretch of a heavy atom's bond to one of its light atoms can be several times too low. The layer's copies are spectators, and whatever the equation names is added to them. Every structure has that same count, which stay whole on the slab but are arranged anew, and its energy is taken against the layer alone, as its own search arranged it, which needn't be the lowest way. What is added can squeeze the spectators into the rest of a small cell, which can cost more than on a wide face at this coverage. Only a metal atom that is added, bare or in a complex, may bond to spectators, and not if one of its ligands is their like. Any other bond to one counts as another species, and so as another step. Whether such a layer would form, or last at a process's temperature, isn't tested here.", "the_layer_alone_in_rev-vdW-DF2": {"copies_by_their_bonds": {"N to 1 Ru (×2)": 3, "N to 1 Ru; N to 2 Ru": 2}}, "known_errors": ["Against 9 binding energies of H, O and small molecules on Ru, Rh and Ir, derived from measurements, the mean absolute error was 0.33 eV (29% of the mean size) in rev-vdW-DF2, 0.49 (43%) in r²SCAN+rVV10, 0.33 (29%) in optB88-vdW and 0.29 (25%) in RPBE. In rev-vdW-DF2, all of them were too strong. RPBE's error is mostly that of NH₃ and two alkanes, which it binds too weakly or not at all. In rev-vdW-DF2, 7 differences between them of over 0.2 eV (0.61 on average) were 25% off, and 100% had the right sign. So rev-vdW-DF2 missed our pass mark (0.2 eV and 25%, with differences under 50% off and 85% right in sign). Trends between faces are barely tested. No measured case had a halogen, a precursor or a large ligand, or was on Mo or a compound.", "That check is of clean faces. Among spectators only two values were checked, water's binding among O on Ru and CO's barrier to burning among O on Rh (with 0.44 of a layer, against the measured 0.5), and the mean absolute error was 0.18 eV (20% of the mean size) in rev-vdW-DF2, 0.33 (37%) in r²SCAN+rVV10, 0.18 (21%) in optB88-vdW and 0.27 (30%) in RPBE. These are too few for a pass.", "A lower arrangement may exist. A fragment that is no step's reactant has seldom had such a start.", "Of 161 random states and tops on covered faces, a search twice as long from another seed found one lower by over 0.1 eV for 29 (18%), by 1.12 eV at most, and only a higher one for 25. It found one for 1 of the 2 that had none.", "In 14 random cases with no spin in the narrower cells, VASP's r²SCAN+rVV10 gave the saddles' heights over their two ends within 0.008 eV of this program's on average (1.0% of their mean size), and 0.04 eV at worst."], "search": "The learned potential PET-MAD relaxed 73 starts, and then 32 changes to the lowest. Some were set aside, as it bonded to a spectator (4 starts); a spectator rose out of contact with the slab (1 start); it broke up (1 start). Another learned potential relaxed the lowest again. DFT relaxed 4 of the proposed structures.", "reaction": "2 H2O(g) + CH4(g) → COOH* + 3.5 H2(g)", "its_energy_eV": {"covered": {"rev-vdW-DF2": 1.21, "r²SCAN+rVV10": 1.25, "optB88-vdW": 1.12, "RPBE": 2.72, "range": "1.60 eV, 102% of their mean size (0.13 eV without RPBE)", "signs": "agree"}, "clean": {"rev-vdW-DF2": 1.01, "r²SCAN+rVV10": 1.11, "optB88-vdW": 0.96, "RPBE": 1.88}}, "rise_from_the_clean_face_eV": {"rev-vdW-DF2": 0.2, "r²SCAN+rVV10": 0.14, "optB88-vdW": 0.16, "RPBE": 0.84, "range": "0.70 eV, 209% of their mean size (0.06 eV without RPBE)", "signs": "agree"}, "in_rev-vdW-DF2": {"bonded": "O to 1 Ru; C to 1 Ru", "bonded_on_the_clean_face": "O to 1 Ru; C to 1 Ru", "bonds_to_the_slab_Å": {"O1–Ru(s)": [2.2], "C2–Ru(s)": [2.0]}, "own_bonds_Å": {"O1–C2": 1.26, "C2–O3": 1.37, "O3–H4": 0.98}, "bader_charge_e": -0.53, "bader_charges_e": {"O1": -1.12, "C2": 1.13, "O3": -1.09, "H4": 0.55}, "work_function_eV": {"the_layer_alone": 2.63, "with_it": 2.77}, "wavenumbers_cm-1": "142 165 230 260 349 492 597 679 1036 1188 1432 3472", "to_the_nearest_spectators_Å": ["H4–H(l) 2.36", "O1–N(l) 2.75", "C2–N(l) 2.83"], "structure_Å": "O1 0.00 0.00 2.02; C2 -0.59 -1.10 1.80; O3 -0.86 -1.82 2.94; H4 -1.31 -2.62 2.59; Ru(s) 0.16 0.69 -0.06; Ru(s) -1.12 -1.66 -0.04; H(l) -1.44 -4.80 3.50; N(l) 2.64 0.76 2.08; N(l) -2.81 0.64 2.07"}, "notes": ["Some of the clean face's values are from a cell of another width."], "run_times": ["a search for a fragment's layers with the learned potential PET-MAD (220 atoms): 5,787 s on 16 vCPUs (AMD EPYC).", "anneals by molecular dynamics, and relaxations with a learned potential, and not DFT (175 atoms): 136 s on one shared H100.", "relaxations with a learned potential, and not DFT, 2 runs (175 to 179 atoms): 2 to 3 s each on one shared H100.", "rev-vdW-DF2 relaxation of a slab in our DFT code, 8 runs (175 to 179 atoms): 212 to 1,979 s each on 16 vCPUs (AMD EPYC, Intel Xeon).", "rev-vdW-DF2 single point on a slab in our DFT code, with a search for lower electronic states, 3 runs (175 to 179 atoms): 58 to 1,272 s each on 16 vCPUs (AMD EPYC, Intel Xeon).", "a search for a fragment's poses with the learned potential PET-MAD (104 atoms): 451 s on 16 vCPUs (AMD EPYC).", "a search for a fragment's poses among spectators with the learned potential PET-MAD (179 atoms): 933 s on 16 vCPUs (Intel Xeon).", "r²SCAN+rVV10 single point on a slab in our DFT code, with a search for lower electronic states, 2 runs (175 to 179 atoms): 311 to 869 s each on 16 vCPUs (AMD EPYC, Intel Xeon).", "optB88-vdW single point on a slab in our DFT code, with a search for lower electronic states, 2 runs (175 to 179 atoms): 117 to 139 s each on 16 vCPUs (AMD EPYC).", "RPBE single point on a slab in our DFT code, with a search for lower electronic states, 2 runs (175 to 179 atoms): 86 to 143 s each on 16 vCPUs (AMD EPYC, Intel Xeon).", "rev-vdW-DF2 force constants of an adsorbate by finite differences in our DFT code (179 atoms): 1,927 s on 16 vCPUs (Intel Xeon)."]}